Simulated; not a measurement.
{"subject": "Diffusion of one Ru adatom on Mo(110) with Ni in a quarter of its top layer", "series": ["Adatoms on Mo(110) with Ni in a quarter of its top layer, in which the adatom changes", "Ru adatoms on Mo(110), with a solute in a quarter of its top layer, in which the solute changes"], "substrate": "The cell has Mo₆₀Ni₄ and one adatom, in 10.89 × 10.89 Å at 109°, and is 22.2 Å high. It was cut from the bcc crystal (a = 3.143 Å in r²SCAN+rVV10), with close-packed rows along x, and its lowest 32 atoms are held. The added element's arrangement is a chosen model, p(2×2), and wasn't compared with others, such as mixed, clustered or misfitted ones. The clean slab was relaxed in each semilocal method, also from one random shake, which found nothing lower by over 0.02 eV. No other reconstruction was tried, whatever the real face does.", "method": {"r²SCAN+rVV10": "Plane-wave PAW in the DFT code, with a cutoff of 510 eV (the middle of a smooth one), 3 × 3 k-points centred on Γ, Gaussian smearing of 0.15 eV extrapolated to zero, and a dipole correction. Spin is collinear, with a free moment. Each site and saddle is converged to 0.03 eV/Å on DFT's own forces, and each saddle's DFT curvature along its path is negative or nearly zero, unless a doubt says otherwise. Forces had an SCF tolerance of 1e-6 eV an atom, which is looser than the default. Each energy had the default, and the program's search for lower electronic states.", "PBEsol": "Converged in the same way at its own lattice constant (-0.4%), with a cutoff of 420 eV. Its points began at r²SCAN+rVV10's, and it had no search of its own for other sites or paths.", "RPBE": "Converged in the same way at its own lattice constant (+1.0%), with a cutoff of 420 eV. r²SCAN+rVV10's points didn't give its barriers, so it had a search of its own, from those paths.", "search": "The learned potential PET-OMat-S v1.0.0, corrected to this case's 53 r²SCAN+rVV10 points, proposed the structures. From 14 unlike places it found 2 sites and traced 5 paths between sites, and 5 exchanges with one surface atom, of which DFT followed the lowest if it came within about 0.6 eV of the hops. Every energy here is DFT's, but which sites a saddle joins, and the stability of each point in other directions, rest on that corrected potential.", "left_out": "The energies have no zero-point or thermal part, and no spin–orbit coupling. The cell is neutral, and the surface has no defects but those named."}, "known_errors": ["No measurement on a strained, capped, alloyed or partly covered metal was compared. Against 87 measured barriers on flat faces, mostly of metals, r²SCAN+rVV10's median error is 26% (0.08 eV), more often too high than too low, which misses our mark of 20%. Between cases that share an adatom or a substrate and differ by over 0.1 eV, it has the right order in 169 of 186 pairs, with a mean error of 47% of the mean difference. The measurements have errors too, and those of different laboratories sometimes differ severalfold. On the 67 that all three have, the median errors are 25% in r²SCAN+rVV10, 26% in PBEsol and 19% in RPBE.", "Against 26 measured adsorption energies of metal atoms, nearly all on metals, r²SCAN+rVV10's median error is 26% (0.53 eV; always guessing the measured median gives 15%), and it binds too strongly in 21. That misses our mark of 10%.", "A harder search from other starts, begun on another potential, was made for 24 random cases of this sort. It changed none of 31 barriers by over 0.03 eV, and 2 more had a value in only one of the searches. Rearranged structures are only met by chance, and it met one over 0.1 eV below the usual search's lowest in 1 of those cases. In one its lowest site was 1.6 eV (20%) higher.", "In 15 random cases on flat metals, two more layers with a finer k-mesh and more vacuum changed barriers by a mean of 0.01 eV (2% of their mean size) and at most 0.03 eV, and adsorption energies by a mean of 0.04 eV (1% or less of their mean size) and at most 0.14 eV. In 1 case the larger cell gave no barrier. In one more the two cells' lowest sites were unlike structures, 2.8 eV apart.", "In 11 random cases on flat metals, a wider cell changed barriers by a mean of 0.01 eV (3% of their mean size) and at most 0.07 eV, and adsorption energies by a mean of 0.04 eV (1% of their mean size) and at most 0.11 eV. In one more the two cells' lowest sites were unlike structures, 1.1 eV apart."], "meanings": "An adsorption energy is from the clean slab and the free atom, and is negative where the atom binds. A barrier for hopping is the highest saddle on the lowest route that was found from the adatom's lowest site to a copy of it, less that site's energy. A structure counts as rearranged, and not as a site, if an atom of the slab has left its place, or if the adatom lies over 2 Å below where it would touch the slab from above (by covalent radii). In an exchange the adatom takes a surface atom's place, and that atom becomes the adatom. Its barrier also counts from the lowest site.", "doubts": ["Some of these results are doubtful; see the notes after them."], "energies_eV": {"barrier for hopping, in the easiest direction": {"r²SCAN+rVV10": 0.796, "PBEsol": 0.817, "RPBE": 0.702}, "barrier for exchange with a surface atom": {"r²SCAN+rVV10": 1.041, "PBEsol": 0.951, "RPBE": 1.041}, "adsorption energy": {"r²SCAN+rVV10": -6.164, "PBEsol": -7.158, "RPBE": -5.642}}, "agreement_between_methods": ["The barrier for hopping spans 0.115 eV among these 3 methods, or 15% of their mean size.", "The adsorption energy spans 1.516 eV among these 3 methods, or 24% of their mean size.", "Of the easiest hop and exchange, the easiest hop is lower in r²SCAN+rVV10, PBEsol and RPBE.", "They agree on the sign of each energy that more than one of them gives."], "rates_per_second": {"about": "At 25, 100, 250 and 400 °C, for crossing one copy of that saddle from the site that its barrier counts from, by transition-state theory with no tunnelling or recrossing. Every method takes r²SCAN+rVV10's prefactors, which treat the adatom alone, on a held slab, as a quantum harmonic oscillator. The prefactors haven't been checked against measurements, and an error of 0.1 eV in a barrier changes a rate 49-fold at 25 °C and 5.6-fold at 400 °C.", "hopping, in the easiest direction": {"prefactor": "2.3e12, 2.3e12, 2.3e12, 2.3e12 (from vibrations of 2.5, 3.8 and 5.9 THz at the site, and 3.7 and 6.7 THz across the saddle)", "r²SCAN+rVV10": "8.1e-2, 4.1e1, 4.9e4, 2.5e6", "PBEsol": "3.6e-2, 2.1e1, 3.1e4, 1.8e6", "RPBE": "3.1e0, 7.6e2, 4.0e5, 1.3e7", "fastest_over_slowest": "88, 36, 13, 7.3"}, "exchange with a surface atom": {"prefactor": "2.3e12, 2.3e12, 2.3e12, 2.3e12 (assumed to be that for hopping in the easiest direction, so these rates may be tenfold off or more)", "r²SCAN+rVV10": "5.8e-6, 2.0e-2, 2.2e2, 3.7e4", "PBEsol": "1.9e-4, 3.3e-1, 1.6e3, 1.7e5", "RPBE": "5.8e-6, 2.0e-2, 2.2e2, 3.7e4", "fastest_over_slowest": "33, 16, 7.4, 4.7"}}, "routes_in_r²SCAN+rVV10": {"barrier for hopping, in the easiest direction": "Routes of this height span the whole plane. On the corrected potential one of them has 2 moves, of 2.7 and 2.8 Å, and advances by (1.8, -5.1) Å.", "barrier for exchange with a surface atom": "On the corrected potential the Ni atom that is pushed out ends 3.1 Å from where the adatom was."}, "sites_and_saddles_in_r²SCAN+rVV10": {"lowest site": {"place": "a long bridge (the lattice's own site)", "nearest_neighbours_A": "1 Mo at 2.39, 1 Ni at 2.40, 2 Mo at 2.55", "height_over_the_clean_slab's_outermost_atom_A": 1.49, "most_displaced_atom_of_the_slab": "Mo, by 0.27 Å", "adatom's_Bader_charge_e": -0.53, "adatom's_Hirshfeld_moment_muB": 0.57, "cell's_moment_muB": 0.96, "change_in_the_work_function_eV": -0.13, "atoms_around_the_adatom_A": "Ru 0.00 0.00 0.00; Mo -1.09 -1.54 -1.47; Ni 1.02 1.45 -1.63; Mo 1.72 -1.21 -1.45; Mo -1.71 1.22 -1.45; Mo -0.05 -0.07 -3.59; Mo -0.04 3.84 -1.50; Mo 3.64 1.25 -1.50"}, "saddle of the hop": {"energy_over_the_lowest_site_eV": 0.796, "place": "a short bridge", "nearest_neighbours_A": "1 Mo at 2.25, 1 Mo at 2.35", "height_over_the_clean_slab's_outermost_atom_A": 1.77, "most_displaced_atom_of_the_slab": "Mo, by 0.17 Å", "adatom's_Bader_charge_e": -0.51, "adatom's_Hirshfeld_moment_muB": 0.44, "cell's_moment_muB": 1.02, "change_in_the_work_function_eV": -0.16, "adatom's_rough_share_of_the_motion_along_the_path": 0.93, "atoms_around_the_adatom_A": "Ru 0.00 0.00 0.00; Mo 0.54 -1.37 -1.71; Mo -0.34 1.46 -1.81; Mo 2.34 1.21 -1.69; Ni -2.16 -1.31 -1.91; Mo -3.00 1.26 -1.74; Ni 3.29 -1.27 -1.95; Mo -1.21 0.02 -3.91; Mo 1.51 0.00 -3.84"}, "saddle of the exchange": {"energy_over_the_lowest_site_eV": 1.041, "nearest_neighbours_A": "1 Ni at 2.26, 1 Mo at 2.42, 2 Mo at 2.47, 1 Mo at 2.84", "height_over_the_clean_slab's_outermost_atom_A": 0.82, "most_displaced_atom_of_the_slab": "Ni, by 1.21 Å, with its neighbours 1 Ru at 2.26, 3 Mo at 2.43, 1 Mo at 2.62 Å", "adatom's_Bader_charge_e": -0.66, "adatom's_Hirshfeld_moment_muB": 0.0, "change_in_the_work_function_eV": 0.17, "adatom's_rough_share_of_the_motion_along_the_path": 0.5, "atoms_around_the_adatom_A": "Ru 0.00 0.00 0.00; Ni 1.29 1.82 -0.36; Mo -1.32 -1.87 -0.81; Mo 1.61 -1.67 -0.84; Mo -2.12 0.96 -0.84; Mo -0.21 -0.29 -2.81; Mo -0.26 3.62 -0.84; Mo 3.51 0.96 -0.84; Mo -1.07 2.26 -2.89; Mo 2.48 -0.26 -2.89; Mo 1.61 2.27 -2.92; Mo -2.97 -0.30 -2.91; Mo 0.71 -2.90 -2.91"}, "end of the exchange": {"nearest_neighbours_A": "1 Ni at 2.37, 1 Mo at 2.58, 2 Mo at 2.62, 1 Mo at 2.73, 2 Mo at 2.77, 2 Mo at 3.02, 1 Mo at 3.03", "height_over_the_clean_slab's_outermost_atom_A": -0.01, "most_displaced_atom_of_the_slab": "Ni, by 2.37 Å, with its neighbours 1 Ru at 2.37, 1 Mo at 2.38, 2 Mo at 2.65 Å", "place": "in the place of the atom that it pushed out", "adatom's_Bader_charge_e": -0.74, "adatom's_Hirshfeld_moment_muB": 0.0, "change_in_the_work_function_eV": 0.0, "atoms_around_the_adatom_A": "Ru 0.00 0.00 0.00; Ni 1.01 1.43 1.61; Mo -0.83 -1.17 -2.14; Mo -2.61 0.14 0.03; Mo 1.00 -2.42 0.03; Mo 1.02 1.45 -2.07; Mo 2.76 0.17 0.07; Mo -0.76 2.66 0.06; Mo -1.69 1.41 -2.08; Mo 1.89 -1.12 -2.08; Mo -1.75 -2.48 -0.03; Mo 2.02 2.86 0.01"}, "other site 1": {"energy_over_the_lowest_site_eV": 0.107, "place": "a long bridge (the lattice's own site)", "nearest_neighbours_A": "2 Mo at 2.34, 1 Mo at 2.72", "height_over_the_clean_slab's_outermost_atom_A": 1.74, "most_displaced_atom_of_the_slab": "Ni, by 0.14 Å", "adatom's_Bader_charge_e": -0.56, "adatom's_Hirshfeld_moment_muB": 0.15, "cell's_moment_muB": 0.79, "change_in_the_work_function_eV": -0.22, "atoms_around_the_adatom_A": "Ru 0.00 0.00 0.00; Mo -1.06 -1.23 -1.69; Mo 0.80 1.41 -1.69; Mo 1.74 -1.23 -1.69; Ni -1.85 1.31 -1.83; Mo -0.16 0.11 -3.81"}}, "in_the_other_searches": {"RPBE": {"lowest site": {"place": "a long bridge (the lattice's own site)", "nearest_neighbours_A": "1 Mo at 2.40, 1 Ni at 2.46, 2 Mo at 2.59", "size_of_the_adatom's_moment_muB": 0.0}, "saddle of the easiest hop": {"place": "0.2 Å from a short bridge", "nearest_neighbours_A": "1 Mo at 2.26, 1 Ni at 2.40", "size_of_the_adatom's_moment_muB": 0.0}}}, "clean_surface": {"work_function_eV": {"r²SCAN+rVV10": 4.52, "PBEsol": 4.51, "RPBE": 4.25}, "top_layer's_d_band_centre_from_the_Fermi_level_eV": {"r²SCAN+rVV10": {"Mo": -0.2, "Ni": -1.55}}}, "free_atom": {"moment_muB": {"r²SCAN+rVV10": 4.0, "PBEsol": 4.0, "RPBE": 4.0}}, "notes_on_the_results": {"doubts": ["For the clean slab, the program warned in r²SCAN+rVV10 that it couldn't rule out a lower magnetic state.", "For the saddle of the hop, the program warned in r²SCAN+rVV10 that it couldn't confirm the electronic state as the lowest."]}, "run_times": ["r²SCAN+rVV10 relaxation of a bulk metal in the DFT code (1 atoms): 9 s on 8 vCPUs (AMD EPYC).", "r²SCAN+rVV10 relaxation of a clean slab (64 atoms): 1,692 s on 16 vCPUs (AMD EPYC).", "search for sites and paths on the learned potential PET-OMat-S v1.0.0 (65 atoms): 316 s on 8 vCPUs (Intel Xeon).", "r²SCAN+rVV10 single points that steer the search in the DFT code, 9 runs (65 atoms): 132 to 816 s each on 16 vCPUs (AMD EPYC, AMD EPYC 9755, Intel Xeon, Intel Xeon 6975P-C).", "search for sites and paths on the learned potential PET-OMat-S v1.0.0, corrected to the DFT points so far, 8 runs (65 atoms): 210 to 493 s each on 8 vCPUs (AMD EPYC, Intel Xeon).", "r²SCAN+rVV10 points that settle a minimum, and its search for lower states, in the DFT code, 4 runs (65 atoms): 948 to 2,430 s each on 16 vCPUs (AMD EPYC, AMD EPYC 9755, Intel Xeon 6975P-C).", "r²SCAN+rVV10 points that settle a saddle, and its search for lower states, in the DFT code, 5 runs (65 atoms): 1,158 to 4,082 s each on 16 vCPUs (AMD EPYC, Intel Xeon).", "r²SCAN+rVV10 single point of a clean slab, with the search for lower states, in the DFT code (64 atoms): 2,186 s on 16 vCPUs (AMD EPYC).", "r²SCAN+rVV10 states of a free atom in the DFT code (1 atoms): 43 s on 8 vCPUs (AMD EPYC).", "r²SCAN+rVV10 single points for the adatom's vibrations in the DFT code, 2 runs (65 atoms): 1,597 to 1,609 s each on 16 vCPUs (AMD EPYC 9755, Intel Xeon).", "PBEsol relaxation of a bulk metal in the DFT code (1 atoms): 7 s on 8 vCPUs (AMD EPYC).", "PBEsol relaxation of a clean slab, 2 runs (64 atoms): 29 to 303 s each on 16 vCPUs (AMD EPYC).", "PBEsol single point of a clean slab, with the search for lower states, in the DFT code (64 atoms): 306 s on 16 vCPUs (Intel Xeon).", "PBEsol states of a free atom in the DFT code (1 atoms): 14 s on 8 vCPUs (AMD EPYC).", "PBEsol points that settle a minimum, and its search for lower states, in the DFT code, 2 runs (65 atoms): 256 to 323 s each on 16 vCPUs (AMD EPYC 9R45, Intel Xeon).", "PBEsol points that settle a saddle, and its search for lower states, in the DFT code, 3 runs (65 atoms): 509 to 926 s each on 16 vCPUs (AMD EPYC, AMD EPYC 9755, Intel Xeon).", "RPBE relaxation of a bulk metal in the DFT code (1 atoms): 7 s on 8 vCPUs (AMD EPYC).", "RPBE relaxation of a clean slab, 2 runs (64 atoms): 31 to 473 s each on 16 vCPUs (AMD EPYC).", "RPBE single point of a clean slab, with the search for lower states, in the DFT code (64 atoms): 425 s on 16 vCPUs (AMD EPYC).", "RPBE states of a free atom in the DFT code (1 atoms): 16 s on 8 vCPUs (AMD EPYC).", "RPBE points that settle a minimum, and its search for lower states, in the DFT code, 3 runs (65 atoms): 357 to 712 s each on 16 vCPUs (AMD EPYC, Intel Xeon).", "RPBE points that settle a saddle, and its search for lower states, in the DFT code, 3 runs (65 atoms): 673 to 1,540 s each on 16 vCPUs (AMD EPYC, AMD EPYC 9755, Intel Xeon).", "RPBE single points that steer the search in the DFT code, 2 runs (65 atoms): 131 to 143 s each on 16 vCPUs (AMD EPYC)."]}